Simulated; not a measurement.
{"formula": "Y6P5F", "space_group": "C2/m", "property": "band gap", "method": {"name": "HSE06, without phonons or spin–orbit coupling", "program": "dft", "known_error": "In our tests HSE06 closed several narrow gaps, of up to 0.3 eV, and an optical one of 0.75 eV. A zero can also be false where the real crystal has a lower symmetry."}, "notes": ["The calculation keeps the crystal's symmetry, so it could miss a gap that needs orbitals or charges to order, or atoms to pair."], "structure": {"cell": {"a": 6.865, "b": 11.882, "c": 6.865, "beta": 109.4}, "sites": [["Y", "4i", 0.2437, 0, 0.7559], ["Y", "8j", 0.2446, 0.1707, 0.2461], ["P", "2a", 0, 0, 0], ["P", "4g", 0, 0.3351, 0], ["P", "4h", 0, 0.1669, 0.5], ["F", "2d", 0, 0.5, 0.5]], "relaxed_in": "r²SCAN", "starting_structure": "a calculated one from the Alexandria database"}, "values": {"band_gap_eV": 0.0}, "ground_state": {"method": "r²SCAN", "program": "dft", "energy_above_hull_meV_per_atom": 48, "band_gap_eV": 0.0, "magnetic_order": "none"}, "run_times": {"this_property": ["HSE06 single point with band energies (12 atoms, 63 k-points, bands at 11 k-points): 26 s on 16 vCPUs (AMD EPYC)."]}}